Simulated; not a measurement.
{"formula": "RbInGa2Cl8", "space_group": "P-3", "property": "spin–orbit splittings at the band edges", "method": {"name": "r²SCAN with spin–orbit coupling", "program": "dft", "known_error": "In our tests on 11 semiconductors with no atom heavier than tellurium, r²SCAN's split-off energies were typically 5% under the measured ones (in Carrier and Wei, arXiv:cond-mat/0403409), while its gaps are usually too narrow, and its spin splittings have had only one test against measurement (Sakano et al., arXiv:1205.3005)."}, "notes": ["The bands, and so the gap, were made self-consistent with spin–orbit coupling, with no atom moved.", "The crystal has an inversion, which with time reversal keeps every level twofold, so no band's spins are split.", "The remaining notes are on the crystal's structure and ground state.", "The gap of a halide in r²SCAN+rVV10 is typically 25 to 35% too narrow, by our tests."], "structure": {"cell": {"a": 6.365, "c": 10.41}, "sites": [["Rb", "1a", 0, 0, 0], ["In", "1b", 0, 0, 0.5], ["Ga", "2d", "1/3", "2/3", 0.2147], ["Cl", "2d", "1/3", "2/3", 0.0054], ["Cl", "6g", 0.005, 0.3441, 0.2811]], "relaxed_in": "r²SCAN+rVV10", "starting_structure": "a calculated one from the Alexandria database"}, "values": {"r²SCAN_gap_without_the_coupling_eV": 3.91, "r²SCAN_gap_with_the_coupling_eV": 3.9, "valence_top_at": "A", "conduction_bottom_at": "A", "valence_spin_splitting_meV": 0, "valence_spin_splitting_coefficient_α_eV_Å": 0, "conduction_spin_splitting_meV": 0, "conduction_spin_splitting_coefficient_α_eV_Å": 0}, "ground_state": {"method": "r²SCAN+rVV10", "program": "dft", "energy_above_hull_meV_per_atom": 26, "magnetic_order": "none"}, "notes_on_the_results": {"notes": ["Without the coupling, neither edge is a threefold level that lies clear of the other bands, so no split-off energy is given."]}, "run_times": {"this_property": ["r²SCAN single point, 2 runs (12 atoms): 5 s (24 k-points) and 18 s (150 k-points) on 4 vCPUs (Intel Xeon).", "r²SCAN single point with band energies (12 atoms, 24 k-points, bands at 50 k-points): 7 s on 16 vCPUs (Intel Xeon).", "r²SCAN single point with band energies (12 atoms, 24 k-points, bands at 26 k-points): 16 s on 4 vCPUs (Intel Xeon).", "r²SCAN+SOC single point with band energies (12 atoms, 24 k-points, with a search for the band edges over many further k-points): 15 s on 16 vCPUs (Intel Xeon).", "Together these used 8.5 vCPU-minutes."]}}